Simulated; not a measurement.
{"material": "amorphous La₂Si₂O₇ on Si", "family": "amorphous insulators on silicon, germanium and other cubic channels", "design": {"channel": "Si", "host": "Si", "guest": "La", "share": 0.5, "nitrogen": 0}, "what": "one cell of amorphous La₂Si₂O₇", "formula": "La18O63Si18", "method": "Quenched from the melt with the learned potential PET-MAD, which also gave the vibrations, and relaxed with its cell in r²SCAN (our DFT code). The gap with vibrations is from one snapshot, so its difference from the gap at rest is noisy. A gap is at Γ. It passes over one filled level for every 20 anions, and up to as many empty ones that are spread over fewer than ten atoms. The optical permittivity is from r²SCAN in VASP.", "check_against_measurements": {"summary": "This method failed its check, against internal photoemission from one group on 12 channels and photoemission from seven groups on silicon. Between channels, a change in the insulator's conduction edge over the channel's valence edge was 0.68 eV off (root mean square), where 0.5 was allowed and predicting no change gives 0.70. A change of insulator was 0.69 eV off for electrons, against 0.64, and 0.87 for holes, against 0.92. Without silica, both were about twice as far off as predicting no change. Against internal photoemission, the conduction edges of insulators other than silica lay 0.5 eV too low on silicon, on average, and 0.5 eV too high on germanium. Barriers for holes were 0.7 eV too high on average, and Al₂O₃'s and HfO₂'s on silicon 0.9 to 2.3 eV too high. Nine of the alloy channels weren't compared, SiGe among them. The channel's gap, which the barrier for electrons subtracts, is unchecked, as are the density, the permittivity and the bonds.", "properties": {}}, "caveats": ["By our own rule, a cell is partly crystallised if its cations' strongest Bragg peak is over half a perfect crystal's. Glassy ones have 0.15 to 0.4 of it, and some lie between.", "The hybrid's gaps of these glasses can miss those of real films by about 2 eV either way. Silica's is 9.9 eV against a measured 8.9 (Afanas'ev and Stesmans, 2000)."], "quench_ps": 13.8, "partly_crystallised": false, "density_g_cm3": 4.55, "optical_permittivity_zz": 3.179, "gap_ev": {"r2scan": 4.512, "hse06": 5.646, "dielectric_dependent_pbe0": 6.978, "dielectric_dependent_pbe0_with_vibrations": 6.435}, "cations": {"La": {"anions_around": 7.167, "median_bond_angstrom": 2.53}, "Si": {"anions_around": 4.0, "median_bond_angstrom": 1.628}}, "largest_force_left_ev_angstrom": 0.042, "structure_from_learned_potential": {"lattice_angstrom": [[11.354, 0.0, 0.0], [0.0, 11.354, 0.0], [0.0, 0.0, 11.354]], "sites_fractional": [["La", 0.0711, 0.3019, 0.4969], ["La", 0.2618, 0.7314, 0.3368], ["La", 0.7741, 0.0438, 0.1319], ["Si", 0.2145, 0.453, 0.6821], ["Si", 0.2787, 0.3512, 0.0444], ["O", 0.7048, 0.9385, 0.6596], ["O", 0.3941, 0.8937, 0.3452], ["La", 0.5882, 0.5313, 0.3333], ["O", 0.5206, 0.4125, 0.5093], ["O", 0.9699, 0.1498, 0.38], ["O", 0.3563, 0.0733, 0.1936], ["O", 0.1653, 0.4294, 0.9954], ["O", 0.8691, 0.1181, 0.9616], ["La", 0.1433, 0.0889, 0.217], ["O", 0.2544, 0.3432, 0.6063], ["O", 0.2398, 0.1521, 0.7631], ["O", 0.6358, 0.3842, 0.1569], ["O", 0.1051, 0.8464, 0.005], ["Si", 0.049, 0.8367, 0.1374], ["O", 0.1237, 0.6406, 0.8765], ["Si", 0.7502, 0.8042, 0.3104], ["O", 0.2327, 0.294, 0.1651], ["La", 0.022, 0.5265, 0.2151], ["O", 0.766, 0.8878, 0.8826], ["Si", 0.1982, 0.04, 0.6804], ["O", 0.3111, 0.7709, 0.7486], ["Si", 0.3647, 0.5798, 0.1044], ["Si", 0.3425, 0.8393, 0.6248], ["O", 0.7836, 0.3163, 0.835], ["O", 0.4756, 0.7995, 0.5993], ["O", 0.918, 0.8692, 0.7137], ["O", 0.991, 0.7111, 0.1532], ["O", 0.1087, 0.085, 0.5815], ["O", 0.5257, 0.1338, 0.4458], ["O", 0.5699, 0.9989, 0.2387], ["Si", 0.1703, 0.5105, 0.8742], ["Si", 0.9609, 0.7189, 0.4373], ["O", 0.7729, 0.9247, 0.3886], ["O", 0.3616, 0.0284, 0.9148], ["O", 0.6121, 0.1443, 0.0151], ["Si", 0.8231, 0.3416, 0.7009], ["O", 0.8577, 0.4383, 0.0717], ["O", 0.4586, 0.6177, 0.2055], ["O", 0.1443, 0.9391, 0.7647], ["La", 0.4906, 0.6572, 0.7778], ["La", 0.298, 0.8328, 0.9534], ["Si", 0.2679, 0.1336, 0.9044], ["O", 0.1451, 0.1221, 0.9775], ["La", 0.5424, 0.2086, 0.2485], ["O", 0.0023, 0.8456, 0.4826], ["O", 0.9132, 0.6537, 0.5615], ["La", 0.0968, 0.7363, 0.6818], ["O", 0.1043, 0.4203, 0.7794], ["O", 0.9257, 0.2593, 0.6506], ["O", 0.2422, 0.7953, 0.5358], ["O", 0.398, 0.6464, 0.9823], ["O", 0.7479, 0.7069, 0.7197], ["Si", 0.7787, 0.8505, 0.7453], ["Si", 0.8982, 0.2426, 0.2902], ["Si", 0.8024, 0.6029, 0.6349], ["O", 0.4074, 0.3605, 0.3079], ["O", 0.2982, 0.4988, 0.7974], ["O", 0.2359, 0.6078, 0.1554], ["O", 0.6523, 0.5331, 0.9796], ["O", 0.2273, 0.2152, 0.3758], ["La", 0.571, 0.9354, 0.4627], ["Si", 0.6171, 0.4383, 0.607], ["La", 0.9801, 0.9681, 0.9018], ["O", 0.524, 0.1956, 0.7634], ["O", 0.8531, 0.4867, 0.6995], ["O", 0.3296, 0.9866, 0.6328], ["O", 0.9695, 0.958, 0.137], ["O", 0.97, 0.2239, 0.1657], ["O", 0.33, 0.2589, 0.9493], ["O", 0.7218, 0.5899, 0.1906], ["O", 0.7499, 0.8379, 0.172], ["O", 0.1708, 0.5601, 0.6049], ["O", 0.427, 0.8564, 0.1178], ["La", 0.9535, 0.2901, 0.9616], ["La", 0.9065, 0.0131, 0.5326], ["La", 0.4281, 0.2262, 0.5875], ["Si", 0.7232, 0.4831, 0.0957], ["O", 0.1764, 0.4342, 0.342], ["O", 0.6899, 0.5573, 0.5553], ["O", 0.7635, 0.1968, 0.2763], ["O", 0.9235, 0.3722, 0.3452], ["O", 0.3864, 0.4397, 0.0667], ["O", 0.7103, 0.33, 0.6112], ["La", 0.6019, 0.7352, 0.0711], ["La", 0.5736, 0.0196, 0.8551], ["O", 0.1562, 0.8701, 0.2297], ["La", 0.5821, 0.3268, 0.9128], ["O", 0.8498, 0.709, 0.3509], ["Si", 0.2692, 0.3339, 0.3066], ["Si", 0.4327, 0.9556, 0.2204], ["O", 0.5659, 0.4649, 0.7358], ["O", 0.6237, 0.7489, 0.3501], ["O", 0.5298, 0.8157, 0.8854], ["O", 0.0683, 0.6469, 0.3826]]}, "structure_after_r2scan": {"lattice_angstrom": [[11.339, -0.124, 0.318], [-0.124, 11.433, 0.123], [0.318, 0.123, 11.312]], "sites_fractional": [["La", 0.0719, 0.3094, 0.4965], ["La", 0.2635, 0.7231, 0.333], ["La", 0.7866, 0.0402, 0.1582], ["Si", 0.1994, 0.4439, 0.6897], ["Si", 0.2774, 0.354, 0.0375], ["O", 0.7113, 0.9407, 0.666], ["O", 0.4022, 0.8778, 0.3315], ["La", 0.5877, 0.5341, 0.3286], ["O", 0.53, 0.4055, 0.5072], ["O", 0.9674, 0.1517, 0.3863], ["O", 0.3629, 0.0677, 0.1969], ["O", 0.1608, 0.4322, 0.0088], ["O", 0.8604, 0.1019, 0.9671], ["La", 0.151, 0.088, 0.2214], ["O", 0.2558, 0.3444, 0.6118], ["O", 0.2427, 0.1456, 0.7546], ["O", 0.6438, 0.3903, 0.1618], ["O", 0.1128, 0.8461, 0.9978], ["Si", 0.0628, 0.837, 0.1364], ["O", 0.0886, 0.625, 0.8805], ["Si", 0.7499, 0.7983, 0.3112], ["O", 0.2433, 0.2889, 0.1616], ["La", 0.0257, 0.5278, 0.2079], ["O", 0.7558, 0.868, 0.8939], ["Si", 0.1904, 0.0392, 0.673], ["O", 0.2984, 0.7737, 0.7517], ["Si", 0.3771, 0.583, 0.0936], ["Si", 0.3296, 0.8366, 0.6215], ["O", 0.7832, 0.3153, 0.8445], ["O", 0.4629, 0.798, 0.5879], ["O", 0.913, 0.858, 0.7204], ["O", 0.9995, 0.7136, 0.1577], ["O", 0.1038, 0.0917, 0.5797], ["O", 0.5178, 0.1313, 0.4567], ["O", 0.5782, 0.0068, 0.2469], ["Si", 0.1521, 0.5053, 0.8815], ["Si", 0.9607, 0.7215, 0.4333], ["O", 0.773, 0.9226, 0.3817], ["O", 0.3515, 0.0339, 0.9201], ["O", 0.6007, 0.1654, 0.0328], ["Si", 0.8224, 0.3504, 0.7089], ["O", 0.8716, 0.4383, 0.0736], ["O", 0.4637, 0.6169, 0.1969], ["O", 0.1284, 0.9387, 0.7569], ["La", 0.4878, 0.6667, 0.7584], ["La", 0.3137, 0.8328, 0.9612], ["Si", 0.2601, 0.1364, 0.8984], ["O", 0.1332, 0.1264, 0.9716], ["La", 0.546, 0.2139, 0.2526], ["O", 0.0032, 0.8501, 0.468], ["O", 0.9081, 0.663, 0.5636], ["La", 0.0863, 0.724, 0.6899], ["O", 0.0976, 0.3987, 0.8007], ["O", 0.9292, 0.2765, 0.6549], ["O", 0.2347, 0.781, 0.5371], ["O", 0.4253, 0.6493, 0.9718], ["O", 0.7321, 0.706, 0.7224], ["Si", 0.7708, 0.8458, 0.7517], ["Si", 0.8999, 0.2429, 0.2965], ["Si", 0.7955, 0.6064, 0.6384], ["O", 0.412, 0.3673, 0.3011], ["O", 0.2785, 0.5088, 0.7947], ["O", 0.247, 0.6245, 0.1347], ["O", 0.6737, 0.5308, 0.9754], ["O", 0.2251, 0.2219, 0.3731], ["La", 0.5673, 0.938, 0.4592], ["Si", 0.6164, 0.4379, 0.6083], ["La", 0.9748, 0.9545, 0.9072], ["O", 0.5272, 0.1918, 0.7766], ["O", 0.8455, 0.4959, 0.7086], ["O", 0.3178, 0.9819, 0.6184], ["O", 0.9825, 0.9547, 0.1476], ["O", 0.9679, 0.2153, 0.168], ["O", 0.3189, 0.2663, 0.9345], ["O", 0.7322, 0.5958, 0.1822], ["O", 0.7497, 0.8353, 0.1715], ["O", 0.1341, 0.5368, 0.6124], ["O", 0.4675, 0.877, 0.0962], ["La", 0.9513, 0.2777, 0.9629], ["La", 0.9065, 0.0058, 0.5348], ["La", 0.4306, 0.225, 0.6051], ["Si", 0.7373, 0.4854, 0.0943], ["O", 0.1857, 0.4431, 0.3275], ["O", 0.6895, 0.5592, 0.5577], ["O", 0.7631, 0.1996, 0.2904], ["O", 0.93, 0.3725, 0.3431], ["O", 0.3873, 0.4429, 0.0534], ["O", 0.7113, 0.3353, 0.6228], ["La", 0.6279, 0.7341, 0.0416], ["La", 0.5749, 0.0306, 0.8821], ["O", 0.1768, 0.868, 0.2151], ["La", 0.5799, 0.3371, 0.9205], ["O", 0.8506, 0.7088, 0.3512], ["Si", 0.2739, 0.3383, 0.2995], ["Si", 0.4468, 0.9559, 0.2138], ["O", 0.5511, 0.4647, 0.7345], ["O", 0.6242, 0.742, 0.3607], ["O", 0.5238, 0.827, 0.8589], ["O", 0.0671, 0.6452, 0.3819]]}, "run_times": ["r²SCAN and HSE06 on the channel's crystal in our DFT code (8 atoms): 26 s on 16 vCPUs (Intel Xeon).", "melt, quench and vibrations of the glass with PET-MAD, 6 runs (99 atoms): 2,179 to 2,580 s each on 4 vCPUs (AMD EPYC).", "r²SCAN relaxation of the glass in our DFT code, 6 runs (99 atoms): 121 to 336 s each on 16 vCPUs (AMD EPYC, Intel Xeon).", "levels of the glass in our DFT code, once with HSE06 and twice with dielectric-dependent PBE0, 6 runs (99 atoms): 197 to 767 s each on 16 vCPUs (AMD EPYC, Intel Xeon).", "melt and quench of the insulator on the channel with PET-MAD, 10 runs (214 atoms): 912 to 1,301 s each on 16 vCPUs (AMD EPYC).", "r²SCAN relaxation of the stack in our DFT code, 10 runs (214 atoms): 134 to 313 s each on 16 vCPUs (AMD EPYC, Intel Xeon)."]}